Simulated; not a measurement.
{"formula": "Ba2MnTe2F2", "space_group": "P-4m2", "property": "Bader charges", "method": {"name": "r²SCAN+rVV10, with Bader's analysis of the density", "program": "our DFT code", "known_error": "In our tests on over 100 crystals, our DFT code's and VASP's mean charges of an element differed by 0.01 e in the median, and by about 0.3 e at most, in perchlorates, where our DFT code's match a calculation with all the electrons."}, "notes": ["A Bader charge is not an oxidation state: in a salt it's usually smaller, and in an alloy it also counts how the atoms share the space.", "Our own script averages the atoms' charges, and gives any maximum of the density on a bond between two like atoms of a non-metal or metalloid to those atoms.", "The values leave out spin–orbit coupling.", "The remaining notes are on the crystal's structure and ground state.", "Without a U, the gap in r²SCAN+rVV10 of a compound with moments on an open d shell can be several times too narrow.", "r²SCAN+rVV10 can choose the wrong magnetic order, or give one to a crystal that really has none."], "values": {"mean_charges_e": {"Ba": 1.57, "Mn": 0.91, "Te": -1.16, "F": -0.86}, "mean_basin_volumes_Å3": {"Ba": 25.4, "Mn": 16.6, "Te": 45.7, "F": 15.0}}, "structure": {"cell": {"a": 4.446, "c": 9.55}, "sites": [["Ba", "2g", 0, 0.5, 0.3496], ["Mn", "1a", 0, 0, 0], ["Te", "2g", 0, 0.5, 0.8341], ["F", "1c", 0.5, 0.5, 0.5], ["F", "1d", 0, 0, 0.5]], "relaxed_in": "r²SCAN+rVV10", "starting_structure": "a calculated one from the Open Quantum Materials Database"}, "ground_state": {"method": "r²SCAN+rVV10", "program": "our DFT code", "energy_above_hull_meV_per_atom": 0, "magnetic_order": "antiferromagnetic"}, "run_times": {"this_property": ["Our DFT code, r²SCAN+rVV10 single point with Bader charges (14 atoms, 100 k-points, spin-polarised): 24 s on 16 vCPUs (AMD EPYC)."]}}